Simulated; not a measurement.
{"formula": "MnGa3", "space_group": "P4_2/mnm", "property": "pair of antisites", "of": {"defect": "Ga and Mn on each other's sites", "charge": 0}, "method": {"name": "r²SCAN supercell, relaxed in a fixed cell", "program": "dft", "known_error": "It wasn't checked against measurement; in our tests larger cells changed it by up to 0.52 eV, and may change it by more where the two atoms aren't neighbours or leave their sites."}, "notes": ["Two nearby atoms of unlike elements, from among Ga and Mn, were exchanged in an antiferromagnetic supercell of 64 atoms that repeats every 11.1 Å, and all atoms were relaxed in the fixed cell.", "An element's sites are numbered in the order in which the structure lists them.", "The remaining notes are on the crystal's structure and ground state.", "r²SCAN can give a metal moments that are too large, or that the real one lacks, and can choose the wrong order."], "caution": "The crystal's structure or ground state is in some doubt; see the notes after the results.", "values": {"energy_to_exchange_two_nearby_atoms_eV": 1.74}, "structure": {"cell": {"a": 6.276, "c": 6.739}, "sites": [["Mn", "4f", 0.1427, 0.1427, 0], ["Ga", "4c", 0, 0.5, 0], ["Ga", "8j", 0.3368, 0.3368, 0.2579]], "relaxed_in": "r²SCAN", "starting_structure": "a calculated one, made by putting other elements into a structure from the Materials Project or the Crystallography Open Database and relaxing it with the learned potential PET-OMat"}, "ground_state": {"method": "r²SCAN", "program": "dft", "energy_above_hull_meV_per_atom": 66, "magnetic_order": "antiferromagnetic"}, "notes_on_the_results": {"notes": ["The cheapest pair is Ga1–Mn (2.41 Å), whose exchange takes 1.74 eV.", "The mean distance to the atoms that were nearest to each site goes from 2.41 to 2.61 Å with Mn on Ga1's site (1 Ga and 1 Mn) and from 2.48 to 2.63 Å with Ga on Mn's site (2 Mn and 7 Ga, which end at 2.46 to 2.75 Å). The distances that shorten by 0.4 Å or more, to under 3.6 Å, are 1 Ga–Mn from 3.37 to 2.63 Å, 1 Mn–Mn from 4.15 to 3.33 Å and 1 Mn–Mn from 4.15 to 3.44 Å. One Mn atom moves by 0.9 Å.", "The exchanged atoms' moments: Mn +3.8 μB, against −2.1 on its own site. Each is counted in a sphere whose size follows the atom's shortest bond, so part of a change can come from that. It has a net moment of 5.48 μB.", "A learned potential (PET-OMat) gave DFT its first guesses. It also pushed the atoms around this pair to look for other minima, and the lowest that it reached in that way led DFT to the form that counts. Also relaxed: Ga1–Mn (2.41 Å) from its first guess, 0.06 eV higher; Ga2–Mn (2.45 Å), 0.12 eV higher; Ga2–Mn (2.52 Å), 0.16 eV higher. Part of that comparison is only on the relaxation's coarser k-points.", "The remaining notes are on the crystal's structure and ground state.", "Learned potentials relaxed some other structures of this formula and put them higher, and DFT didn't calculate them, so one may still be lower."]}, "run_times": {"this_property": ["The learned potential PET-OMat, relaxations of a supercell with an antisite pair (64 atoms, 3 defect positions): 43 s on 16 vCPUs (AMD EPYC).", "r²SCAN relaxation in a fixed cell, 7 runs (64 atoms, 16 k-points, spin-polarised): from 1.8 min to 4.0 min (both of those: 7 steps) on 16 vCPUs (AMD EPYC), summing to 20 min.", "r²SCAN single point, 7 runs (spin-polarised): from 47 s (16 atoms, 768 k-points) to 11 min (64 atoms, 192 k-points) on 16 vCPUs (AMD EPYC), summing to 29 min.", "r²SCAN single point (16 atoms, 64 k-points, spin-polarised): 32 s on 4 vCPUs (AMD EPYC).", "r²SCAN single point (64 atoms, 192 k-points, spin-polarised): 21 min on 32 vCPUs (Intel Xeon).", "Together these used 24 vCPU-hours.", "Its runs, timed or not, include those on the perfect crystal."]}}